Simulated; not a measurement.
{"formula": "In2O3", "space_group": "Ia-3", "property": "point defect", "of": {"defect": "Cl on O's site"}, "method": {"name": "r²SCAN supercell at one k-point, searched from several starting structures in PBEsol, relaxed in VASP, given its energies by single points in our DFT code, corrected for its size, and set against HSE06's band edges, with VASP's changes of energy in a larger supercell of 160 atoms", "program": "VASP 6.6.1 for the supercells' structures, with our DFT code for their energies, our DFT code for the band edges and the permittivity, and pydefect 0.10.1 for the correction", "known_error": "Twenty donors' levels were 0.15 eV from measured ones on average, but the seven deeper than 0.1 eV were 0.4 off and the worst 1.4; formation energies were 0.5 eV off for Schottky and Frenkel pairs, nearly all in halides, and a like calculation of neutral oxygen vacancies was 0.8 eV off; those tests had no larger supercell. All those tests but the oxygen vacancies' had VASP's energies for the supercells, and not our DFT code's. The cells weren't relaxed again in our DFT code, which would usually change the energies only slightly."}, "notes": ["Charges from +1 to −1 were calculated, in a supercell of 80 atoms whose images lie 10.2 Å apart. There, at one mean-value k-point, away from Γ, VASP relaxed twelve defect structures with PBEsol, and then, with r²SCAN, the best at each charge that the defect held. A relaxation stops, often at its first step in the second functional, once it is predicted to gain under 4 meV more in the first or 8 meV in the second, and that gain is counted. One that runs out of steps may have up to 50 meV left. The size correction (after Kumagai and Oba) uses a static permittivity of 10.5.", "The remaining notes are on the crystal's structure and ground state.", "The gap of an oxide of Zn, Cd, In or tetravalent Sn in r²SCAN is often half the real one."], "caution": "Some of these results are doubtful; see the notes after them.", "structure": {"cell": {"a": 10.158}, "sites": [["In", "8a", 0, 0, 0], ["In", "24d", 0.2839, 0, 0.25], ["O", "48e", 0.0954, 0.1402, 0.6321]], "relaxed_in": "r²SCAN", "starting_structure": "a measured one from the Crystallography Open Database"}, "values": {"host_band_gap_eV": 2.6, "stable_charges": [1, 0], "further_charges_may_be_stable": true, "transition_levels": [{"charges": "+1/0", "above_valence_band_eV": 2.57, "below_conduction_band_eV": 0.03, "kind": "shallow donor"}], "formation_energy_with_fermi_level_at_valence_band_top_eV": {"+1": -1.12, "0": 1.45}, "formation_energy_with_fermi_level_in_mid_gap_eV": 0.18, "growth_for_these_energies": {"favours_the_defect": "most", "chemical_potentials_from_elements_at_0_K_eV": {"Cl": -1.86, "O": -3.0}, "in_equilibrium_with": ["solid In₇Cl₉ from the Materials Project", "solid InOCl from the Materials Project"]}}, "ground_state": {"method": "r²SCAN", "program": "our DFT code", "energy_above_hull_meV_per_atom": 0, "magnetic_order": "none"}, "notes_on_the_results": {"notes": ["Aligned by the mean electrostatic potential, HSE06's valence-band top lies 0.72 eV below r²SCAN's, and its conduction-band bottom 0.21 eV above r²SCAN's, whose gap is 1.66 eV with the supercell's settings. Unless it is said below, a deep level stays put while those edges move, so its depth changes by that edge's shift.", "The formation energies and levels are from single points in our DFT code with r²SCAN, at the same k-point, on the structures that VASP relaxed: the perfect cell's and the defect's at a charge of +1. The elements' energies are our DFT code's too, as the chemical potentials are. The structures, the spins, the orbitals that decide which states count, the band masses and the changes in the larger supercell are VASP's. So are r²SCAN's own gap and band edges above.", "With r²SCAN, VASP also relaxed the states that are stable or nearly so in a larger supercell, of 160 atoms whose images lie 14.4 Å apart, and corrected them likewise. That changed their energies by −0.02 eV at +1. The results include those changes, while the structures and any other state's energy are the first cell's. Counting from the valence-band top, the first cell alone gave (+1/0) shallow, about 0.026 eV from the conduction-band bottom by a hydrogen-like model.", "The level (+1/0) is shallow: no deeper state of its electron was found by a search that began in PBEsol, and a hydrogen-like model with a calculated band mass of 0.21 free-electron masses binds it by roughly 0.026 eV.", "At a charge of +1, it has 4 In at 2.40 to 2.64 Å and 2 O at 2.74 to 2.83 Å, where O had 4 In at 2.14 to 2.23 Å and 1 O at 2.83 Å, and lies 0.3 Å off the site.", "At a charge of −1 each of the search's usual starting structures that settled in PBEsol left the extra electrons in its conduction band, which lies too low, or just below it, in an orbital that reaches far from the defect. In the perfect supercell, the best of nine other k-points puts the lowest empty level 1.64 eV higher than the usual one does. So four distorted starting structures were relaxed again at that k-point, whose total energies can't be set against the usual one's. None gave a settled structure with those electrons localised below the usual k-point's conduction band. A DX centre isn't ruled out.", "Cl₂ and O₂ are taken as no richer than at 1000 K and 1 bar, and all else is at 0 K. With the Fermi level less than 1.12 eV above the valence-band top its energy is below zero, so it would form until it had pushed the Fermi level back.", "Only the nearest neighbours are listed, so longer bonds may be left out. HSE06 often makes so wide a gap too narrow, by a few tenths of an eV or, in the widest, by over 2 eV, so levels may lie further from one edge or both than is given, and one just inside the true gap may be missed. The edges' error also passes into the formation energies of charged states, and of those with a shallow or localised carrier."]}, "run_times": {"this_property": ["Our DFT code, r²SCAN single point, 3 runs: from 7 s (40 atoms, 3×3×3 k-mesh) to 29 s (80 atoms, 1 k-point, charged cell) on 4 vCPUs, summing to 50 s.", "Our DFT code, HSE06 single point with band energies (40 atoms, 3×3×3 k-mesh, bands at 4 k-points): 1.7 min on 32 vCPUs (AMD EPYC).", "Our DFT code, r²SCAN single point with band energies (40 atoms, 32 k-points, bands at 4 k-points): 18 s on 4 vCPUs (AMD EPYC).", "Our DFT code, r²SCAN DFPT Γ-point phonons, permittivity and Born charges with their ground state (40 atoms, 3×3×3 k-mesh, 3×3×3 k-mesh for the density and further k-points of its own for the field's response): 2.6 min on 16 vCPUs (AMD EPYC).", "pydefect, finite-size charge corrections, 12 runs: 2 to 3 s each on 4 vCPUs, summing to 27 s.", "Its runs, timed or not, include those on the perfect crystal, and any on an element, but not those behind its hull of competing phases."]}}